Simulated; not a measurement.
{"formula": "Ca2ScSbO6", "space_group": "C2/m", "property": "electronic permittivity and Born charges", "method": {"name": "HSE06 perturbation theory, with the ions held, on the structure from r²SCAN", "program": "dft", "known_error": "In our tests of HSE06 on 19 crystals without moments, the electronic permittivity was typically 2% from the measured one, and at worst 35% too low."}, "notes": ["The indices and the reflectance, at normal incidence, hold well below the gap and above the vibrations, and the polarisability is by Clausius and Mossotti's relation. A single permittivity is a mean over directions, and the single index and the reflectance follow from the mean electronic permittivity. The principal indices are listed lowest first, and the birefringence is their spread.", "Tensors have x along a and y in the plane of a and b, and a Born tensor is that of the atom at its site's listed position, with a row for each direction of the field. An element's sites are numbered in the structure's order.", "The structure's stability wasn't tested in HSE06.", "The values leave out spin–orbit coupling.", "The remaining notes are on the crystal's structure and ground state.", "The gap in r²SCAN is typically 20 to 30% too narrow, by our tests."], "caution": "The crystal's structure or ground state is in some doubt; see the notes after the results.", "structure": {"cell": {"a": 9.606, "b": 5.604, "c": 5.577, "beta": 125.1}, "sites": [["Ca", "4i", 0.2486, 0, 0.7295], ["Sc", "2a", 0, 0, 0], ["Sb", "2d", 0, 0.5, 0.5], ["O", "4i", 0.2584, 0, 0.1559], ["O", "8j", 0.0569, 0.2547, 0.315]], "relaxed_in": "r²SCAN", "starting_structure": "a calculated one from the Alexandria database"}, "values": {"electronic_permittivity": 3.67, "refractive_index": 1.91, "principal_refractive_indices": [1.91, 1.911, 1.922], "birefringence": 0.012, "reflectance_below_the_gap": 0.098, "electronic_polarisability_Å3_per_formula_unit": 13.8, "electronic_permittivity_tensor": [[3.67, 0, -0.02], [0, 3.65, 0], [-0.02, 0, 3.68]], "born_charges_e": [{"site": "Ca", "mean": 2.44, "tensor": [[2.4, 0, -0.09], [0, 2.45, 0], [-0.12, 0, 2.47]]}, {"site": "Sc", "mean": 4.09, "tensor": [[3.99, 0, -0.39], [0, 4.01, 0], [0.43, 0, 4.25]]}, {"site": "Sb", "mean": 4.9, "tensor": [[5.02, 0, 0.34], [0, 4.87, 0], [-0.3, 0, 4.82]]}, {"site": "O1", "mean": -2.31, "tensor": [[-2.81, 0, -0.56], [0, -1.7, 0], [-0.59, 0, -2.42]]}, {"site": "O2", "mean": -2.31, "tensor": [[-2.05, 0.42, 0.34], [0.42, -2.6, -0.64], [0.32, -0.56, -2.3]]}]}, "ground_state": {"method": "r²SCAN", "program": "dft", "energy_above_hull_meV_per_atom": 23, "magnetic_order": "none"}, "notes_on_the_results": {"notes": ["The remaining notes are on the crystal's structure and ground state.", "The crystal lies 23 meV per atom above another structure of this formula, one from the Materials Project in space group P2_1/c."]}, "run_times": {"this_property": ["HSE06 single point (10 atoms, 24 k-points): 9 s on 16 vCPUs (Intel Xeon).", "HSE06 DFPT permittivity and Born charges with their ground state (10 atoms, 24 k-points, further k-points of its own for the field's response): 38 s on 16 vCPUs (Intel Xeon).", "Together these used 13 vCPU-minutes."]}}